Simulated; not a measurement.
{"formula": "LaNi2Pt", "space_group": "R-3m", "property": "magnetic ordering temperature, exchange couplings and magnons", "method": {"name": "r²SCAN linear response, with a classical Monte Carlo", "program": "The DFT code and UppASD 6.0.2"}, "notes": ["The spins are turned slightly, with all the electrons free to relax, and the energy is mapped on E = −Σ J e·e over pairs of unit vectors, so a positive J favours parallel spins.", "The Curie–Weiss temperature is much rougher than an ordering temperature, and can have the wrong sign where couplings compete.", "A coupling's neighbours are the number of such pairs that an atom of its first site has, on average.", "An element's sites are numbered as they come in the structure.", "The values leave out spin–orbit coupling."], "caution": "Some of these results are doubtful; see the notes after them.", "structure": {"cell": {"a": 5.184, "c": 25.697}, "sites": [["La", "3a", 0, 0, 0], ["La", "6c", 0, 0, 0.1369], ["Ni", "18h", 0.1649, 0.8351, 0.2511], ["Pt", "3b", 0, 0, 0.5], ["Pt", "6c", 0, 0, 0.3327]], "relaxed_in": "r²SCAN", "starting_structure": "a calculated one from the Open Quantum Materials Database"}, "values": {"curie_temperature_K": 71, "mean_field_temperature_K": 85, "curie_weiss_temperature_K": 85, "model_keeps_the_order": true, "magnon_bandwidth_meV": 264, "spin_wave_stiffness_meV_Å2": 756, "exchange_stiffness_pJ_per_m": 2.1, "mean_spins_with_what_they_induce_μB": {"Ni": 0.23}, "chief_couplings": [{"pair": "Ni–Ni", "distance_Å": 2.56, "neighbours": 2, "J_meV": 4.03}, {"pair": "Ni–Ni", "distance_Å": 2.62, "neighbours": 2, "J_meV": 1.06}, {"pair": "Ni–Ni", "distance_Å": 4.23, "neighbours": 1, "J_meV": 0.99}, {"pair": "Ni–Ni", "distance_Å": 4.6, "neighbours": 2, "J_meV": 0.8}, {"pair": "Ni–Ni", "distance_Å": 4.96, "neighbours": 4, "J_meV": 0.42}, {"pair": "Ni–Ni", "distance_Å": 6.15, "neighbours": 2, "J_meV": 1.09}, {"pair": "Ni–Ni", "distance_Å": 6.18, "neighbours": 2, "J_meV": 0.77}]}, "ground_state": {"method": "r²SCAN", "program": "dft", "energy_above_hull_meV_per_atom": 112, "magnetic_order": "ferromagnetic"}, "notes_on_the_results": {"notes": ["In this calculation it is a metal. The moment on La2 (0.10 μB) counts as induced, and not as a spin. Induced moments are by Hirshfeld's partitioning.", "All of one atom's couplings add up to: Ni +22.1 meV. The model fades them out between 12 and 24 Å, and each sum is of the faded ones, though the chief couplings are given whole.", "In the model this order is stable against every small turn, so no spiral, canting or other order lies lower.", "Moments this small change their size as they turn, which the model leaves out, so the temperatures may be wrong by a factor of two or more.", "The magnons are from linear spin-wave theory without anisotropy. Their stiffness is the geometric mean of three principal values that run from 690 to 910 meV Å². The higher magnons would be broadened by the electrons' spin flips. The model holds these small moments at a fixed size, so its magnons may be far off.", "The response is on a k-mesh of 500 points, with a smearing of 0.1 eV.", "A metal's distant couplings converge slowly. In our test on 142 metals of up to 16 atoms, by the force theorem, a k-mesh 1.5 times as fine, with the couplings faded out by 36 Å, changed the mean-field temperature by a median 1%. It changed those stiffnesses and magnon speeds that we would give as values by a median 3%, and one in ten by over 14%, and it reversed the order's stability against small turns in 9 of the metals.", "The remaining notes are on the crystal's structure and ground state.", "DFT often gives a metal weak moments that the real one lacks, so this one's may not be real."]}, "run_times": {"this_property": ["r²SCAN single point (12 atoms, 108 k-points, spin-polarised, light settings): 7 s on 4 vCPUs (AMD EPYC).", "r²SCAN single point with exchange couplings (12 atoms, 500 k-points, spin-polarised): 5.3 min on 16 vCPUs (Intel Xeon).", "UppASD, classical Heisenberg Monte Carlo temperature scan with the model's ground state and spin waves (6 spins and 5,301 couplings per cell, supercells of some thousands of spins): 5.7 min on 4 vCPUs (AMD EPYC).", "Together these used 1.8 vCPU-hours."]}}